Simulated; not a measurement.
{"formula": "Pb4Zn2Si3O11(SO4)", "space_group": "P2_1", "property": "spin–orbit splittings at the band edges", "method": {"name": "r²SCAN with spin–orbit coupling", "program": "dft", "known_error": "In our tests on 11 semiconductors with no atom heavier than tellurium, r²SCAN's split-off energies were typically 5% under the measured ones (in Carrier and Wei, arXiv:cond-mat/0403409), while its gaps are usually too narrow, and its spin splittings have had only one test against measurement (Sakano et al., arXiv:1205.3005)."}, "notes": ["The bands, and so the gap, were made self-consistent with spin–orbit coupling, with no atom moved.", "Coordinates of k are in the reciprocal axes of the conventional cell.", "The remaining notes are on the crystal's structure and ground state.", "The gap in r²SCAN is typically 20 to 30% too narrow, by our tests.", "With spin–orbit coupling a gap in r²SCAN is usually too narrow, so it needn't be nearer the real one than the gap without."], "caution": "The crystal's structure or ground state is in some doubt; see the notes after the results.", "values": {"r²SCAN_gap_without_the_coupling_eV": 3.97, "r²SCAN_gap_with_the_coupling_eV": 3.6, "valence_top_at": "Γ", "conduction_bottom_at": "near k = (0.17, 0, 0.25)", "valence_spin_splitting_meV": 0, "valence_spin_splitting_coefficient_α_eV_Å": "under 0.05", "conduction_spin_splitting_meV": 43, "conduction_spin_splitting_coefficient_α_eV_Å": 0.36}, "structure": {"cell": {"a": 11.342, "b": 5.259, "c": 12.631, "beta": 108.06}, "sites": [["Pb", "2a", 0.0434, 0, 0.386], ["Pb", "2a", 0.2335, 0.3416, 0.9378], ["Pb", "2a", 0.3161, 0.47, 0.6285], ["Pb", "2a", 0.3483, 0.4561, 0.2832], ["Zn", "2a", 0.1398, 0.9343, 0.1127], ["Zn", "2a", 0.4199, 0.9618, 0.8534], ["Si", "2a", 0.0148, 0.4361, 0.1551], ["Si", "2a", 0.1386, 0.0122, 0.6837], ["Si", "2a", 0.4232, 0.9726, 0.1244], ["S", "2a", 0.3525, 0.9422, 0.468], ["O", "2a", 0.0216, 0.0449, 0.7355], ["O", "2a", 0.0288, 0.1318, 0.1688], ["O", "2a", 0.097, 0.1861, 0.5718], ["O", "2a", 0.1008, 0.0239, 0.9527], ["O", "2a", 0.1426, 0.5759, 0.1531], ["O", "2a", 0.1552, 0.7158, 0.6605], ["O", "2a", 0.2608, 0.1399, 0.7734], ["O", "2a", 0.2631, 0.7261, 0.4299], ["O", "2a", 0.283, 0.1829, 0.4304], ["O", "2a", 0.3072, 0.0866, 0.1616], ["O", "2a", 0.3872, 0.0405, 0.9919], ["O", "2a", 0.3962, 0.9358, 0.5921], ["O", "2a", 0.4383, 0.6691, 0.1495], ["O", "2a", 0.4487, 0.6234, 0.8102], ["O", "2a", 0.4542, 0.9185, 0.4203]], "relaxed_in": "r²SCAN", "starting_structure": "a measured one from the Crystallography Open Database"}, "ground_state": {"method": "r²SCAN", "program": "dft", "energy_above_hull_meV_per_atom": 0, "magnetic_order": "none"}, "notes_on_the_results": {"notes": ["Without the coupling, neither edge is a threefold level that lies clear of the other bands, so no split-off energy is given.", "Spins at the valence edge: the band's two branches lie within 1 meV of each other. Near Γ they have no splitting that is linear in k, or one with a coefficient under 0.05 eV Å. The fit gives about 0.019, which is too small to be resolved here.", "Spins at the conduction edge: the band's two branches lie 43 meV apart. The edge lies 0.137 Å⁻¹ from the zone-boundary point k = (0, 0, 0.5), where time reversal makes them meet, and 19 meV lower than the band there. Near that point they part by 2αk, with a linear coefficient α of 0.36 eV Å roughly along [3 0 1], 0.15 along [0 1 0], and next to nothing at right angles to both. The edge's offset is partly in a direction with less splitting, and parts the levels only as 0.057 Å⁻¹ would at the largest α. The spins mix Rashba's pattern with a radial one. Their component along any one axis makes up at most 79% of their squared length, with each direction of k weighted by its splitting squared. Rashba's pattern makes up 42% of the spins' squared length, with the same weights.", "The remaining notes are on the crystal's structure and ground state.", "The ground state's band edges weren't searched for again with spin–orbit coupling, so its gap with that may be too wide."]}, "run_times": {"this_property": ["r²SCAN+SOC single point with band energies (50 atoms, 16 k-points, with a search for the band edges over many further k-points): 4.5 min on 16 vCPUs (AMD EPYC)."]}}